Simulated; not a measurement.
{"formula": "MnRuSn4", "space_group": "I422", "property": "magnetic ground state among collinear orders", "method": {"name": "r²SCAN", "program": "dft", "known_error": "On metals of V to Ni other than oxides and halides in our tests, it told rightly whether a magnet has a net moment or is an antiferromagnet in 82 of 96, made strong magnets' net moments 14% too large on average, and gave moments to 13 of 22 that have no magnetic order. Its competing phases and elements may have used any of our builds. Put on one zero, their energies agreed within 0.13 meV per atom in nine of ten, but about one magnetic run in fifty ended in another state."}, "notes": ["The moments are spins alone, and a site's is that within a sphere whose radius is about 0.4 of its atom's shortest bond.", "The values with spin–orbit coupling rest on a further run, with no atom moved and the spins started along c. All the others leave it out.", "r²SCAN puts grey tin, the reference for Sn, about 0.1 eV per atom too far below white tin, the metal (against the real difference in Mehl et al., arXiv:2010.07168). So a metal's formation energy can be about 0.1 eV too high for each Sn atom, as our fit to measured intermetallics also finds, with a wide scatter. That changes its energy above the hull only where elemental Sn is a competing phase.", "Plain r²SCAN's moments in the antiferromagnetic metals that we tested were about right where the measured ones are large, but 1 to 2 μB too high where those are about 2 μB or less. Plain r²SCAN also gives moments, small or large, to many metals that have no magnetic order."], "caution": "Some of these results are doubtful; see the notes after them.", "values": {"magnetic_order": "antiferromagnetic", "kind_of_order_is_decided_in_this_method": false, "net_moment_μB_per_formula_unit": 0.0, "site_moments_μB": {"Mn": [3.55, -3.55], "Ru": [0.38, -0.38], "Sn": [0.05, -0.05, 0.0]}, "with_spin_orbit": {"sizes_of_spin_moments_μB": {"Mn": 3.55, "Ru": 0.37}}, "without_it_on_the_same_k_points": {"sizes_of_spin_moments_μB": {"Mn": 3.55, "Ru": 0.38}}, "list_of_orders": [{"order": "parallel spins", "energy_meV_per_magnetic_atom": 0}, {"order": "the ground state's order (spins opposed in half of the Mn–Mn pairs at 5.42 Å, all at 5.47 Å and none at 6.62 Å)", "energy_meV_per_magnetic_atom": 6.8}, {"order": "spins opposed in 1/4 of the Mn–Mn pairs at 5.42 Å, half at 5.47 Å and 1/4 at 6.62 Å", "energy_meV_per_magnetic_atom": 16.4}, {"order": "spins opposed in half of the Mn–Mn pairs at 5.42 Å, none at 5.47 Å and all at 6.62 Å", "energy_meV_per_magnetic_atom": 31}, {"order": "spins opposed in all of the Mn–Mn pairs at 5.42 Å, none at 5.47 Å and none at 6.62 Å", "energy_meV_per_magnetic_atom": 55}]}, "structure": {"cell": {"a": 6.643, "c": 5.449}, "sites": [["Mn", "2a", 0, 0, 0], ["Ru", "2b", 0, 0, 0.5], ["Sn", "8j", 0.1598, 0.6598, 0.25]], "relaxed_in": "r²SCAN", "starting_structure": "a calculated one, made by putting other elements into a structure from the Materials Project or the Crystallography Open Database and relaxing it with the learned potential PET-OMat"}, "ground_state": {"method": "r²SCAN", "program": "dft", "energy_above_hull_meV_per_atom": 40}, "notes_on_the_results": {"notes": ["By their coarse meshes of k-points, the list's energies can be several meV off.", "The magnetic order is undecided, since the lowest states are too close to rank with confidence. One of them has a net moment of 3.4 μB per formula unit, and the values are for another. Spins are opposed in half of the Mn–Mn pairs at 5.43 Å and in all at 5.45 Å. The spins form (001) layers 2.7 Å apart, two up and two down.", "This is the lowest state found from seven collinear starts. The list's distances and energies, per Mn, are from rougher runs with fewer k-points, on the structure relaxed from parallel spins. With the two compared states relaxed and with the full k-points, this state lies 0.7 meV per Mn below parallel spins. The list leaves out further states, from +50 up.", "In its magnetic order, a distortion shifts atoms by up to 0.05 Å, which is averaged out in the structure that is given."]}}